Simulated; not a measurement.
{"formula": "FeZn13", "space_group": "C2/m", "property": "electric field gradients and quadrupole couplings", "method": {"name": "r²SCAN", "program": "dft", "known_error": "In our tests on 74 crystals, none a known magnet or with a U, 83 quadrupole couplings lay typically 10% from the measured ones, but small ones can be far off, and in four salts with nearly degenerate d orbitals Fe's Mössbauer splittings were mostly 1.6 to 3 times too large."}, "notes": ["The gradients are for atoms at rest. Vzz is the tensor's principal value of largest size. A coupling is the size of eQVzz/h, for the isotope's tabulated quadrupole moment Q (Stone, IAEA, INDC(NDS)-0833, 2021). A site's number counts its element's sites in the structure's order.", "The gradients are those of the magnetic state, whose order, uneven filling of the orbitals or slight distortion can give a site a gradient or an asymmetry that the structure's symmetry forbids. Where it makes a site's atoms differ, the largest is given. An NQR line leaves out the hyperfine field of that order, which would split it.", "The remaining notes are on the crystal's structure and ground state.", "r²SCAN can give a metal moments that are too large, or that the real one lacks, and can choose the wrong order."], "caution": "Some of these results are doubtful; see the notes after them.", "values": {"sites": {"Fe": {"Vzz_1e21_V_per_m2": -1.69, "asymmetry": 0.47}, "Zn1": {"Vzz_1e21_V_per_m2": -8.62, "asymmetry": 0.04, "Vzz_axis": "along c (towards a neighbouring Fe)", "isotope": "67Zn", "quadrupole_coupling_size_MHz": 25.4, "highest_NQR_line_MHz": 7.63}, "Zn2": {"Vzz_1e21_V_per_m2": -5.74, "asymmetry": 0.26, "Vzz_axis": "towards a neighbouring Fe", "isotope": "67Zn", "quadrupole_coupling_size_MHz": 16.9, "highest_NQR_line_MHz": 5.02}, "Zn3": {"Vzz_1e21_V_per_m2": 2.92, "asymmetry": 0.32, "Vzz_axis": "at 80° to its shortest bond (to Zn)", "isotope": "67Zn", "quadrupole_coupling_size_MHz": 8.61, "highest_NQR_line_MHz": 2.53}, "Zn4": {"Vzz_1e21_V_per_m2": -5.37, "asymmetry": 0.54, "Vzz_axis": "towards a neighbouring Fe", "isotope": "67Zn", "quadrupole_coupling_size_MHz": 15.9, "highest_NQR_line_MHz": 4.53}, "Zn5": {"Vzz_1e21_V_per_m2": -5.07, "asymmetry": 0.47, "Vzz_axis": "towards a neighbouring Fe", "isotope": "67Zn", "quadrupole_coupling_size_MHz": 14.9, "highest_NQR_line_MHz": 4.31}}}, "structure": {"cell": {"a": 10.487, "b": 7.648, "c": 5.012, "beta": 100.87}, "sites": [["Fe", "2a", 0, 0, 0], ["Zn", "2c", 0, 0, 0.5], ["Zn", "4i", 0.2288, 0, 0.8844], ["Zn", "4i", 0.3841, 0, 0.5556], ["Zn", "8j", 0.0754, 0.2854, 0.8059], ["Zn", "8j", 0.1753, 0.184, 0.2992]], "relaxed_in": "r²SCAN", "starting_structure": "a measured one from the Crystallography Open Database"}, "ground_state": {"method": "r²SCAN", "program": "dft", "energy_above_hull_meV_per_atom": 0, "magnetic_order": "ferromagnetic"}, "notes_on_the_results": {"notes": ["At Fe, a coarser mesh of k-points may change the gradient by up to a quarter, or by 0.04 × 10²¹ V/m² where it is small.", "The remaining notes are on the crystal's structure and ground state.", "Learned potentials relaxed some other structures of this formula and put them higher, and DFT didn't calculate them, so one may still be lower."]}, "run_times": {"this_property": ["r²SCAN single point with electric field gradients, 2 runs (14 atoms, spin-polarised): 72 s (480 k-points) and 2.0 min (1,000 k-points) on 16 vCPUs (AMD EPYC)."]}}